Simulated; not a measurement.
{"material": "amorphous SiO₂/largely crystalline HfO₂ with an oxide layer of 75% Ge and 25% Be", "family": "dipole layers between amorphous silica and largely crystalline hafnia", "design": {"dopant": "Ge", "codopant": "Be", "share": 25}, "added_cations_1e14_per_cm2": {"Be": 1.81, "Ge": 5.44}, "method": "Learned potentials made this structure. NEP89 quenched the two films, and PET-MAD relaxed them, and then, with every mass set to 25 u, melted the middle of the stack at 5000 K, held it at 3200 K for 4.5 ps, cooled it to 1400 K in 9 ps and then to 100 K, and relaxed it. r²SCAN at 500 eV (PAW, Γ point, dipole correction) then relaxed it for up to 12 steps, towards 0.12 eV/Å. Atoms tagged 0 stayed where the potentials put them, and those tagged 2 moved as one body. The undoped stacks' and crystalline oxides' values were calculated beforehand in the DFT code, with the same PAW files. A threshold shift is the vacuum step of a blank, which is the same stack with a layer of HfO₂, less this stack's.", "check_against_measurements": "This method missed its check: for six elements, differences between mean shifts were 0.32 V off, where 0.25 was allowed and predicting no change gives 0.44. That supports a large change's direction, and not its size. The other quantities are unchecked. No measured shift was compared for Be. No measured shift was compared for Ge.", "limits": "There is no silicon channel, gate metal or fixed charge, and the layer was put at the interface by hand. The potentials have no explicit long-range electrostatics. PET-MAD's energies favour large dipoles more than r²SCAN's do, so it probably exaggerates differences between layers. The slab's free faces can set its gap. The melt's height is fixed by an assumed volume for each oxide, which the added thickness mostly repeats.", "note": "This is one small glass. Its step scatters from glass to glass by 0.6 to 1.2 V, depending on the layer, so only the mean of many is a prediction. A state's shares are as the DFT code divides it among the atoms, and another division would give other shares.", "zero_of_the_shifts": "The blank only adds HfO₂ to HfO₂, which should shift nothing, yet its vacuum step lies 0.26 ± 0.05 V from that of the stack with no layer, for an unknown cause. So the zero of these shifts is unsure by about that much, and those from the blank were mostly more negative than the measured ones. This layer's mean shift is negative from the blank and positive from the stack with no layer, so the calculation doesn't show which way it moves a threshold.", "threshold_shift_of_all_cells_V": {"mean": -0.013, "standard_error": 0.083, "cells": 125, "mean_from_the_stack_with_no_layer": 0.26}, "r2SCAN": {"vacuum_step_hafnia_less_silica_eV": 0.364, "slab_gap_eV": 2.49, "highest_filled_state_shares": {"O": 0.95, "Si": 0.0, "Hf": 0.04, "Ge": 0.0, "Be": 0.0}, "lowest_empty_state_shares": {"O": 0.5, "Si": 0.5, "Hf": 0.0, "Ge": 0.0, "Be": 0.0}, "threshold_shift_V": -1.594, "largest_force_left_eV_per_angstrom": 0.42, "dopants": {"Be": {"effective_coordination_number": 2.78, "oxygen_bond_angstrom": 1.558, "share_of_its_oxygens_on_Si": 0.33, "share_of_its_oxygens_on_Hf": 0.5}, "Ge": {"effective_coordination_number": 4.04, "oxygen_bond_angstrom": 1.767, "share_of_its_oxygens_on_Si": 0.19, "share_of_its_oxygens_on_Hf": 0.57}}, "Si_O_Si_bridges": 45, "oxygens_on_one_Si": 6, "O_O_bonds": 0}, "structure_from_the_learned_potentials": {"cell_angstrom": [10.5, 10.5, 29.0], "elements": "O Si O O Si Si O O O O O Si O Si O Si O O Si O O O O Si Si O Si O Si O Si O O O Si Si O O Si O O O Si O Si O Si Si Si O O O Si Si O O O Si O O O O O O O Si O O O O O O O O O Hf Hf O O O O O O O O Hf O O O O O O O Hf O O O O O O Hf Hf O O O O Hf O Hf Hf O O O Hf Hf O O O O Hf O O O Hf O Hf O O O Hf Hf Hf O Hf O Hf O Hf Hf Hf Hf O O Hf O Ge Be Ge O O Ge Ge O O O O Ge O O Ge Be O O O O O", "tags": "1000001100100110001011011011110010101011100100010011000011100010000010102122111222221221122212122111122111111221111212211121222222222211112211111111111111111111111111", "positions_angstrom": [[8.607, 9.422, 9.781], [5.124, 1.172, 6.381], [5.323, 3.706, 8.719], [8.865, 1.651, 6.084], [7.66, 2.62, 6.603], [10.136, 1.412, 7.054], [7.022, 1.834, 12.662], [4.028, 0.438, 10.405], [8.237, 4.099, 6.35], [4.528, 6.225, 8.725], [10.186, 9.442, 11.851], [8.641, 9.618, 8.211], [7.549, 8.554, 5.359], [2.953, 1.624, 12.888], [2.485, 2.413, 11.54], [0.167, 6.698, 8.745], [8.772, 8.165, 7.509], [3.753, 8.69, 9.186], [2.994, 10.03, 9.584], [9.89, 0.076, 7.932], [8.459, 3.348, 15.45], [8.475, 5.205, 18.55], [0.75, 8.021, 7.949], [9.292, 8.474, 10.916], [1.29, 9.57, 12.158], [2.434, 0.303, 8.245], [6.463, 8.431, 11.579], [8.009, 7.938, 11.741], [2.131, 3.925, 11.149], [3.212, 4.419, 10.074], [5.025, 7.752, 8.769], [9.002, 6.321, 5.54], [6.09, 1.923, 10.44], [10.246, 2.674, 8.082], [8.489, 2.347, 12.332], [6.013, 2.256, 8.916], [1.97, 0.345, 12.908], [3.163, 4.462, 7.322], [10.073, 2.86, 9.688], [8.813, 3.887, 12.819], [6.332, 10.037, 11.413], [3.552, 1.296, 6.001], [1.809, 5.321, 7.019], [1.851, 9.567, 10.623], [9.44, 5.14, 6.569], [1.423, 5.681, 8.572], [2.34, 0.419, 6.635], [9.468, 3.216, 14.241], [8.935, 7.883, 5.9], [7.305, 10.165, 7.486], [1.967, 4.872, 12.425], [9.51, 1.714, 13.444], [4.047, 4.688, 8.714], [1.264, 8.144, 6.4], [5.156, 1.198, 8.019], [0.493, 4.634, 6.299], [5.976, 7.825, 10.118], [5.342, 0.771, 11.287], [9.008, 2.216, 10.66], [9.471, 5.82, 8.046], [0.996, 1.225, 6.229], [10.416, 8.448, 5.496], [0.488, 3.562, 14.598], [2.024, 6.709, 6.153], [6.22, 2.295, 5.891], [6.49, 9.203, 6.438], [7.465, 2.416, 8.207], [5.609, 8.139, 7.294], [10.142, 7.253, 10.18], [2.268, 9.375, 6.112], [0.663, 3.772, 10.331], [5.518, 10.246, 5.703], [4.477, 5.011, 23.591], [0.35, 1.5, 20.016], [6.962, 10.26, 21.823], [8.436, 3.26, 23.21], [9.546, 6.758, 19.282], [8.746, 7.736, 17.456], [3.247, 6.48, 17.697], [1.712, 3.257, 21.824], [4.479, 8.509, 23.588], [6.959, 3.261, 21.828], [9.684, 3.268, 21.623], [4.48, 1.51, 23.588], [4.523, 10.076, 15.062], [5.847, 5.011, 22.118], [4.437, 10.262, 21.631], [5.583, 5.043, 19.974], [8.324, 8.402, 19.788], [1.712, 6.757, 21.827], [2.037, 1.505, 23.638], [9.732, 1.512, 23.576], [5.818, 10.33, 18.123], [0.598, 5.007, 22.11], [0.855, 10.493, 18.079], [7.291, 8.511, 23.639], [2.036, 5.004, 23.64], [5.405, 4.804, 16.272], [5.986, 3.076, 17.992], [5.555, 1.533, 20.022], [7.481, 4.317, 16.905], [0.601, 8.506, 22.107], [4.433, 6.762, 21.632], [3.044, 5.08, 19.896], [8.366, 1.492, 20.06], [2.924, 4.857, 15.344], [7.08, 1.439, 18.564], [4.394, 7.294, 15.164], [4.39, 6.751, 19.555], [0.602, 1.506, 22.106], [7.292, 1.509, 23.638], [2.919, 1.391, 16.547], [5.692, 7.074, 17.843], [9.686, 10.288, 19.522], [4.526, 3.355, 19.459], [2.037, 8.508, 23.638], [3.089, 8.384, 19.665], [6.961, 6.76, 21.828], [1.714, 10.257, 21.821], [1.828, 4.941, 18.39], [0.718, 6.653, 18.071], [3.391, 3.688, 17.791], [9.73, 5.012, 23.584], [9.691, 3.107, 19.466], [9.732, 8.508, 23.579], [8.438, 6.758, 23.211], [4.432, 3.265, 21.633], [9.684, 6.761, 21.622], [7.29, 5.01, 23.641], [3.182, 3.256, 23.217], [8.438, 10.258, 23.208], [5.849, 1.509, 22.116], [9.687, 10.26, 21.622], [3.184, 10.256, 23.214], [0.37, 8.566, 19.786], [3.988, 3.144, 15.833], [3.119, 1.438, 19.301], [7.043, 8.678, 18.279], [3.184, 6.756, 23.217], [5.85, 8.51, 22.116], [4.273, 10.151, 19.436], [8.516, 2.749, 17.889], [0.268, 4.92, 19.908], [1.731, 8.526, 18.055], [4.618, 1.281, 12.688], [0.751, 7.874, 14.658], [3.635, 10.444, 16.288], [4.636, 6.327, 16.559], [5.703, 8.153, 12.991], [5.638, 8.498, 19.961], [1.868, 1.491, 18.042], [8.368, 7.518, 15.736], [0.895, 3.028, 18.078], [3.408, 9.647, 17.599], [1.582, 8.342, 13.164], [5.594, 2.412, 15.037], [1.64, 4.8, 14.186], [7.865, 5.894, 15.669], [6.901, 8.598, 15.708], [5.404, 8.64, 14.693], [5.886, 1.905, 13.692], [2.956, 2.595, 14.123], [1.511, 8.51, 16.051], [0.617, 6.155, 14.547], [9.519, 8.283, 14.676], [8.323, 10.348, 18.028]]}, "structure_after_r2SCAN": {"cell_angstrom": [10.5, 10.5, 29.0], "elements": "O Si O O Si Si O O O O O Si O Si O Si O O Si O O O O Si Si O Si O Si O Si O O O Si Si O O Si O O O Si O Si O Si Si Si O O O Si Si O O O Si O O O O O O O Si O O O O O O O O O Hf Hf O O O O O O O O Hf O O O O O O O Hf O O O O O O Hf Hf O O O O Hf O Hf Hf O O O Hf Hf O O O O Hf O O O Hf O Hf O O O Hf Hf Hf O Hf O Hf O Hf Hf Hf Hf O O Hf O Ge Be Ge O O Ge Ge O O O O Ge O O Ge Be O O O O O", "tags": "1000001100100110001011011011110010101011100100010011000011100010000010102122111222221221122212122111122111111221111212211121222222222211112211111111111111111111111111", "positions_angstrom": [[8.684, 9.398, 9.777], [5.124, 1.172, 6.381], [5.323, 3.706, 8.719], [8.865, 1.651, 6.084], [7.66, 2.62, 6.603], [10.136, 1.412, 7.054], [6.905, 1.194, 12.514], [4.168, 0.504, 10.31], [8.237, 4.099, 6.35], [4.528, 6.225, 8.725], [10.265, 9.39, 11.847], [8.641, 9.618, 8.211], [7.549, 8.554, 5.359], [2.966, 1.496, 12.808], [2.501, 2.236, 11.437], [0.167, 6.698, 8.745], [8.772, 8.165, 7.509], [3.753, 8.69, 9.186], [3.086, 10.093, 9.582], [9.89, 0.076, 7.932], [8.459, 2.916, 15.214], [9.016, 4.793, 18.373], [0.75, 8.021, 7.949], [9.371, 8.445, 10.91], [1.37, 9.498, 12.128], [2.434, 0.303, 8.245], [6.548, 8.306, 11.394], [8.087, 7.872, 11.688], [2.161, 3.777, 11.128], [3.173, 4.326, 10.019], [5.025, 7.752, 8.769], [9.002, 6.321, 5.54], [6.168, 1.969, 10.448], [10.246, 2.674, 8.082], [8.349, 1.883, 12.145], [6.013, 2.256, 8.916], [1.953, 0.256, 12.993], [3.163, 4.462, 7.322], [10.08, 2.693, 9.705], [8.549, 3.439, 12.604], [6.303, 9.852, 11.042], [3.552, 1.296, 6.001], [1.809, 5.321, 7.019], [1.913, 9.696, 10.608], [9.44, 5.14, 6.569], [1.423, 5.681, 8.572], [2.34, 0.419, 6.635], [9.4, 2.847, 13.963], [8.935, 7.883, 5.9], [7.305, 10.165, 7.486], [2.151, 4.681, 12.434], [9.414, 1.32, 13.23], [4.047, 4.688, 8.714], [1.264, 8.144, 6.4], [5.156, 1.198, 8.019], [0.493, 4.634, 6.299], [6.114, 7.642, 9.97], [5.511, 0.722, 11.288], [9.009, 1.877, 10.531], [9.471, 5.82, 8.046], [0.996, 1.225, 6.229], [10.416, 8.448, 5.496], [0.425, 3.255, 14.138], [2.024, 6.709, 6.153], [6.22, 2.295, 5.891], [6.49, 9.203, 6.438], [7.465, 2.416, 8.207], [5.609, 8.139, 7.294], [10.205, 7.219, 10.194], [2.268, 9.375, 6.112], [0.624, 3.61, 10.414], [5.518, 10.246, 5.703], [5.052, 4.652, 23.277], [0.95, 1.167, 19.636], [7.537, 9.901, 21.51], [9.012, 2.902, 22.896], [10.094, 6.409, 19.022], [9.163, 7.318, 17.165], [3.74, 6.218, 17.428], [2.287, 2.898, 21.511], [5.054, 8.15, 23.274], [7.534, 2.902, 21.514], [10.259, 2.91, 21.309], [5.055, 1.151, 23.274], [4.978, 9.863, 14.823], [6.422, 4.652, 21.804], [5.012, 9.903, 21.317], [6.134, 4.697, 19.669], [8.89, 8.087, 19.509], [2.287, 6.398, 21.513], [2.612, 1.146, 23.324], [10.307, 1.154, 23.263], [6.339, 9.982, 17.81], [1.173, 4.649, 21.796], [1.332, 10.081, 17.801], [7.866, 8.153, 23.325], [2.611, 4.646, 23.326], [5.688, 4.461, 15.928], [6.507, 2.778, 17.748], [6.119, 1.176, 19.708], [7.871, 4.01, 16.757], [1.176, 8.147, 21.793], [5.008, 6.404, 21.318], [3.567, 4.77, 19.547], [8.941, 1.149, 19.71], [2.711, 4.415, 15.629], [7.62, 1.091, 18.238], [4.733, 6.986, 14.936], [4.891, 6.379, 19.283], [1.177, 1.148, 21.793], [7.867, 1.15, 23.324], [3.254, 1.066, 16.349], [6.252, 6.66, 17.555], [10.204, 9.91, 19.216], [5.061, 3.008, 19.218], [2.612, 8.15, 23.324], [3.631, 8.047, 19.393], [7.536, 6.401, 21.514], [2.289, 9.899, 21.508], [2.321, 4.617, 17.994], [1.191, 6.327, 17.74], [3.889, 3.289, 17.619], [10.305, 4.654, 23.27], [10.19, 2.831, 19.138], [10.307, 8.15, 23.265], [9.013, 6.4, 22.897], [5.007, 2.907, 21.319], [10.259, 6.402, 21.308], [7.865, 4.651, 23.327], [3.757, 2.897, 22.903], [9.013, 9.9, 22.894], [6.424, 1.151, 21.802], [10.262, 9.902, 21.308], [3.759, 9.898, 22.9], [0.921, 8.185, 19.499], [4.212, 2.85, 15.692], [3.64, 1.055, 19.058], [7.562, 8.337, 18.032], [3.759, 6.397, 22.903], [6.425, 8.152, 21.802], [4.809, 9.8, 19.14], [9.029, 2.43, 17.556], [0.829, 4.599, 19.593], [2.268, 8.152, 17.782], [4.578, 1.01, 12.655], [1.08, 7.592, 14.457], [4.054, 10.196, 16.065], [5.123, 6.041, 16.317], [5.76, 7.993, 12.755], [6.19, 8.14, 19.651], [2.25, 1.131, 17.945], [8.744, 7.142, 15.456], [1.356, 2.714, 17.772], [3.917, 9.305, 17.309], [1.777, 8.154, 12.918], [5.73, 1.915, 14.988], [1.729, 4.41, 14.174], [8.252, 5.514, 15.375], [7.269, 8.222, 15.398], [5.729, 8.347, 14.491], [5.836, 1.178, 13.744], [3.046, 2.599, 13.954], [1.98, 8.21, 15.762], [0.82, 5.884, 14.398], [9.859, 8.038, 14.461], [8.841, 9.979, 17.725]]}, "run_times": ["melt and quench of 2 cells with the learned potential PET-MAD, 64 runs (166 atoms): 2,776 to 7,722 s each on 4 vCPUs (AMD EPYC, Intel Xeon).", "r²SCAN relaxation, 128 runs (166 atoms): 108 to 814 s each on 16 vCPUs (AMD EPYC, Intel Xeon).", "HSE06 single point, 4 runs (166 atoms): 473 to 689 s each on 16 vCPUs (AMD EPYC)."]}